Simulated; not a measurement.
{"material": "Cu(111) on TiC(110) (rock salt structure)", "family": "metal films on conducting carbides and nitrides", "design": {"metal": "Cu(111)", "substrate": "TiC(110)"}, "interface": "Cu(111) on TiC(110) (rock salt structure)", "metal_structure": "fcc", "model": "A clean film on a clean face, at 0 K. It is strained to a common cell with at least six of its atoms to a layer, and never to a smaller one or a multiple of that, even where the two lattices match, so it usually meets the face at many different sites. The work of adhesion is the work to part them, or twice the metal's surface energy if that is less. The contact angle follows from it by the Young–Dupré equation.", "method": "r²SCAN+rVV10 with PAW at 450 eV, in the DFT code. The learned potential PET-MAD searched for the face's reconstruction and the film's placing, and DFT relaxed the lowest that it found, with the ceramic's lower half held and the film's outer layers rigid. There is no dipole correction. The ceramic's surface energy is that of the lowest reconstruction that PET-MAD found in short searches of the face's smallest cell and of larger ones, by r²SCAN+rVV10, with its own PAW datasets and a smooth cutoff centred on 390 eV. It was relaxed on the slab's top, and the underside's share was taken off, so that the value is for a slab with it on both faces. A longer search might lower it. Each material's crystal, the ceramic's surface energy, the metal's and an insulator's band edges were calculated once beforehand, and aren't among this design's timed runs. The crystals and edges are from the DFT code, and a surface energy whose method isn't given above is from the DFT code.", "check_against_measurements": {"summary": "The work of adhesion was compared with published wetting, mostly read at second hand (Samsonov 1980, Xiao 1996, Nicholas 1998, Frage 2002, and others). Nearly all is of liquid drops, whose works were divided by 0.78, the median ratio of the liquids' measured tensions to the calculated surface energies. Only six pairs on these crystals were scored, too few for a verdict. Changes between Ag, Cu, Co and Ni on TiN were 0.89 J/m² off, against 1.68 for predicting none. The one change of substrate was 2.7 J/m² off, against a single doubtful angle for Co on ZrN, so the least change is supported only for a change of metal. On TiN and TiC, Ag, Cu, Co and Sn came out 0.5 to 1.2 J/m² too high. Pairs that reacted in the laboratory or were disputed were left out, though some are allowed here, such as Co on TiC. The angle was not scored, and the height is unchecked. Those six are all on the rock salt structure. Two that were found later, Cu on Mo₂C and Ag on Ti₂SnC, were missed by 0.1 and 0.2 J/m². The second was calculated to wet fully, so its value is just twice silver's surface energy. The other structures are unchecked, as are films of Sb, Bi and compounds.", "properties": {"work of adhesion": {"bar": "missed, with an error in a change of 1.30 J/m² where at most 0.45 was allowed, on 4 independent changes where 8 were needed", "least_change_taken_as_resolved": "1.5 J/m²"}}}, "caution": "Some of these results are doubtful; see the notes after them.", "work_of_adhesion_J_per_m2": null, "work_to_part_J_per_m2": null, "work_to_part_before_sides_relax_J_per_m2": null, "work_to_part_by_PET_MAD_J_per_m2": null, "given_back_as_sides_relax_J_per_m2": null, "contact_angle_degrees": null, "metal_surface_energy_J_per_m2": 1.85, "ceramic_surface_energy_mean_of_both_faces_J_per_m2": 3.45, "first_layer_above_highest_ceramic_atom_angstrom": 1.81, "first_layer_to_nearest_ceramic_atom": {"Cu–C": {"least_angstrom": 1.94, "mean_angstrom": 2.38, "film_atoms": 12, "film_atoms_near_the_least": 7, "near_means_within_angstrom": 0.35}, "Cu–Ti": {"least_angstrom": 2.45, "mean_angstrom": 2.64, "film_atoms": 12, "film_atoms_near_the_least": 11, "near_means_within_angstrom": 0.35}}, "in_the_top_angstrom_of_a_cell_of_the_bare_face": "1 C and 1 Ti, for the reconstruction under the film", "area_angstrom2": 66.0, "film_principal_strains": [0.0112, -0.0092], "angle_as_laid_between_film_shortest_in_plane_bond_and_face_shortest_repeat_degrees": 25.2, "k_mesh": [4, 3, 1], "structure_relaxed_by_PET_MAD": {"cell_angstrom": [[-6.111, 4.321, 0.0], [-3.055, -8.642, 0.0], [0.0, 0.0, 26.866]], "elements": ["C", "C", "C", "C", "C", "Ti", "Ti", "Ti", "Ti", "Ti", "C", "C", "C", "C", "C", "Ti", "Ti", "Ti", "Ti", "Ti", "C", "C", "C", "C", "C", "Ti", "Ti", "Ti", "Ti", "Ti", "C", "C", "C", "C", "C", "Ti", "Ti", "Ti", "Ti", "Ti", "C", "C", "C", "C", "C", "Ti", "Ti", "Ti", "Ti", "Ti", "C", "C", "C", "C", "C", "Ti", "Ti", "Ti", "Ti", "Ti", "Cu", "Cu", "Cu", "Cu", "Cu", "Cu", "Cu", "Cu", "Cu", "Cu", "Cu", "Cu", "Cu", "Cu", "Cu", "Cu", "Cu", "Cu", "Cu", "Cu", "Cu", "Cu", "Cu", "Cu", "Cu", "Cu", "Cu", "Cu", "Cu", "Cu", "Cu", "Cu", "Cu", "Cu", "Cu", "Cu", "Cu", "Cu", "Cu", "Cu", "Cu", "Cu", "Cu", "Cu", "Cu", "Cu", "Cu", "Cu"], "positions_angstrom": [[-6.112, -2.159, 5.5], [-6.112, 2.162, 5.5], [-3.056, -2.159, 5.5], [-6.112, -6.48, 5.5], [-3.056, -6.48, 5.5], [-6.11, -4.321, 5.62], [-6.11, -0.0, 5.62], [-3.055, -4.321, 5.62], [-3.055, -0.0, 5.62], [-6.11, 4.32, 5.62], [-4.583, -4.32, 6.951], [-4.583, 0.0, 6.951], [-1.527, -4.32, 6.951], [-1.527, 0.0, 6.951], [-7.638, -4.32, 6.951], [-4.583, -2.16, 6.975], [-4.583, 2.16, 6.975], [-1.528, -2.16, 6.975], [-4.583, -6.481, 6.975], [-7.638, -2.16, 6.975], [-6.111, -2.16, 8.559], [-6.111, 2.16, 8.559], [-3.055, -2.16, 8.559], [-3.055, 2.16, 8.559], [-3.055, -6.481, 8.559], [-6.111, -4.321, 8.559], [-6.111, -0.0, 8.559], [-3.055, -4.321, 8.559], [-3.055, -0.0, 8.559], [0.0, 0.0, 8.559], [-4.582, -4.323, 10.105], [-4.591, -0.004, 10.083], [-1.528, -4.32, 10.104], [-1.527, -0.001, 10.07], [-7.63, -4.319, 10.083], [-4.584, -2.163, 10.048], [-4.583, 2.161, 10.036], [-1.53, -2.163, 10.046], [-4.581, -6.477, 10.046], [-7.637, -2.156, 10.048], [-6.112, -2.162, 11.643], [-6.11, 2.155, 11.625], [-3.062, -2.168, 11.661], [-6.11, -6.479, 11.623], [-3.05, -6.476, 11.661], [-6.105, -4.325, 11.628], [-6.117, 0.004, 11.63], [-3.058, -4.322, 11.682], [-3.061, -0.007, 11.62], [0.005, 0.004, 11.621], [-4.592, -4.316, 13.271], [-4.482, -0.002, 13.272], [-1.515, -4.33, 13.268], [-1.526, -0.002, 13.105], [-7.74, -4.32, 13.272], [-4.602, -2.163, 13.001], [-4.581, 2.161, 12.958], [-1.515, -2.105, 12.999], [-4.598, -6.543, 12.999], [-7.621, -2.158, 12.998], [-6.103, -2.148, 15.308], [-8.159, -0.713, 15.139], [-8.377, -3.332, 15.135], [-8.678, -5.776, 15.191], [-6.005, 0.302, 14.469], [-10.153, 0.74, 15.13], [-10.396, -1.744, 15.39], [-10.69, -4.314, 15.061], [-7.91, 1.774, 15.397], [-6.211, -4.604, 14.464], [-12.69, -2.836, 15.203], [-9.946, 3.344, 15.127], [-5.271, -0.953, 17.25], [-7.281, 0.431, 17.279], [-7.589, -2.074, 17.245], [-7.79, -4.596, 17.229], [-8.092, -7.128, 17.197], [-9.395, 1.93, 17.255], [-9.562, -0.566, 17.304], [-9.835, -3.171, 17.251], [-10.09, -5.631, 17.274], [-11.646, 0.784, 17.228], [-11.912, -1.694, 17.263], [-12.128, -4.213, 17.249], [-4.433, 0.208, 19.31], [-6.47, 1.648, 19.31], [-6.724, -0.872, 19.31], [-6.979, -3.392, 19.31], [-7.234, -5.913, 19.31], [-8.507, 3.089, 19.31], [-8.761, 0.568, 19.31], [-9.016, -1.952, 19.31], [-9.27, -4.473, 19.31], [-10.798, 2.009, 19.31], [-11.053, -0.512, 19.31], [-11.307, -3.032, 19.31], [-6.13, -2.192, 21.366], [-8.167, -0.752, 21.366], [-8.422, -3.272, 21.366], [-8.676, -5.793, 21.366], [-5.876, 0.328, 21.366], [-10.204, 0.688, 21.366], [-10.459, -1.832, 21.366], [-10.713, -4.353, 21.366], [-7.913, 1.768, 21.366], [-6.385, -4.713, 21.366], [-12.75, -2.912, 21.366], [-9.95, 3.209, 21.366]]}, "structure_relaxed_by_DFT": {"cell_angstrom": [[-6.111, 4.321, 0.0], [-3.055, -8.642, 0.0], [0.0, 0.0, 26.866]], "elements": ["C", "C", "C", "C", "C", "Ti", "Ti", "Ti", "Ti", "Ti", "C", "C", "C", "C", "C", "Ti", "Ti", "Ti", "Ti", "Ti", "C", "C", "C", "C", "C", "Ti", "Ti", "Ti", "Ti", "Ti", "C", "C", "C", "C", "C", "Ti", "Ti", "Ti", "Ti", "Ti", "C", "C", "C", "C", "C", "Ti", "Ti", "Ti", "Ti", "Ti", "C", "C", "C", "C", "C", "Ti", "Ti", "Ti", "Ti", "Ti", "Cu", "Cu", "Cu", "Cu", "Cu", "Cu", "Cu", "Cu", "Cu", "Cu", "Cu", "Cu", "Cu", "Cu", "Cu", "Cu", "Cu", "Cu", "Cu", "Cu", "Cu", "Cu", "Cu", "Cu", "Cu", "Cu", "Cu", "Cu", "Cu", "Cu", "Cu", "Cu", "Cu", "Cu", "Cu", "Cu", "Cu", "Cu", "Cu", "Cu", "Cu", "Cu", "Cu", "Cu", "Cu", "Cu", "Cu", "Cu"], "positions_angstrom": [[-6.112, -2.159, 5.5], [-6.112, 2.162, 5.5], [-3.056, -2.159, 5.5], [-6.112, -6.48, 5.5], [-3.056, -6.48, 5.5], [-6.11, -4.321, 5.62], [-6.11, -0.0, 5.62], [-3.055, -4.321, 5.62], [-3.055, -0.0, 5.62], [-6.11, 4.32, 5.62], [-4.583, -4.32, 6.951], [-4.583, 0.0, 6.951], [-1.527, -4.32, 6.951], [-1.527, 0.0, 6.951], [-7.638, -4.32, 6.951], [-4.583, -2.16, 6.975], [-4.583, 2.16, 6.975], [-1.528, -2.16, 6.975], [-4.583, -6.481, 6.975], [-7.638, -2.16, 6.975], [-6.111, -2.16, 8.559], [-6.111, 2.16, 8.559], [-3.055, -2.16, 8.559], [-3.055, 2.16, 8.559], [-3.055, -6.481, 8.559], [-6.111, -4.321, 8.559], [-6.111, 0.0, 8.559], [-3.055, -4.321, 8.559], [-3.055, 0.0, 8.559], [0.0, 0.0, 8.559], [-4.584, -4.323, 10.081], [-4.587, -0.003, 10.062], [-1.528, -4.318, 10.08], [-1.528, 0.001, 10.047], [-7.634, -4.317, 10.063], [-4.582, -2.16, 10.014], [-4.583, 2.161, 10.008], [-1.531, -2.162, 10.014], [-4.58, -6.48, 10.015], [-7.639, -2.16, 10.015], [-6.111, -2.16, 11.61], [-6.113, 2.162, 11.608], [-3.058, -2.161, 11.636], [-6.107, -6.479, 11.609], [-3.054, -6.477, 11.635], [-6.097, -4.326, 11.572], [-6.124, 0.009, 11.574], [-3.057, -4.318, 11.629], [-3.063, -0.005, 11.576], [0.006, 0.008, 11.576], [-4.603, -4.292, 13.23], [-4.482, 0.004, 13.242], [-1.501, -4.348, 13.223], [-1.529, 0.001, 13.081], [-7.747, -4.319, 13.251], [-4.604, -2.16, 12.968], [-4.581, 2.162, 12.943], [-1.514, -2.102, 12.985], [-4.596, -6.538, 12.988], [-7.619, -2.153, 12.965], [-6.112, -2.142, 15.265], [-8.16, -0.693, 15.091], [-8.366, -3.328, 15.106], [-8.689, -5.786, 15.19], [-6.004, 0.333, 14.453], [-10.169, 0.736, 15.093], [-10.405, -1.752, 15.378], [-10.695, -4.306, 15.022], [-7.926, 1.802, 15.378], [-6.216, -4.613, 14.447], [-12.687, -2.801, 15.21], [-9.979, 3.369, 15.106], [-5.272, -0.959, 17.22], [-7.284, 0.43, 17.231], [-7.588, -2.069, 17.206], [-7.787, -4.596, 17.191], [-8.088, -7.136, 17.185], [-9.4, 1.926, 17.219], [-9.56, -0.561, 17.256], [-9.831, -3.177, 17.21], [-10.09, -5.628, 17.244], [-11.644, 0.787, 17.189], [-11.904, -1.691, 17.254], [-12.121, -4.216, 17.204], [-4.427, 0.202, 19.264], [-6.464, 1.642, 19.264], [-6.719, -0.878, 19.264], [-6.973, -3.399, 19.264], [-7.228, -5.92, 19.264], [-8.501, 3.082, 19.264], [-8.756, 0.562, 19.264], [-9.01, -1.959, 19.264], [-9.265, -4.479, 19.264], [-10.793, 2.002, 19.264], [-11.047, -0.518, 19.264], [-11.302, -3.039, 19.264], [-6.125, -2.199, 21.32], [-8.162, -0.758, 21.32], [-8.416, -3.279, 21.32], [-8.671, -5.8, 21.32], [-5.87, 0.322, 21.32], [-10.198, 0.682, 21.32], [-10.453, -1.839, 21.32], [-10.708, -4.359, 21.32], [-7.907, 1.762, 21.32], [-6.379, -4.719, 21.32], [-12.745, -2.919, 21.32], [-9.944, 3.202, 21.32]]}, "notes_on_the_results": {"warnings": ["The film wasn't laid on the reconstruction whose surface energy is given, but on a costlier one. On the lower one its height, its structure and any barrier could differ a good deal."], "why_null": "Values of work_of_adhesion_J_per_m2, work_to_part_J_per_m2, work_to_part_before_sides_relax_J_per_m2, work_to_part_by_PET_MAD_J_per_m2, given_back_as_sides_relax_J_per_m2 and contact_angle_degrees that aren't known to be sound are left out."}, "run_times": ["search of a film's placings with PET-MAD (108 atoms): 66 s on 16 vCPUs (AMD EPYC).", "r²SCAN+rVV10 relaxation of a slab, 5 runs (48 to 108 atoms): 30 to 410 s each on 16 vCPUs (AMD EPYC, Intel Xeon)."]}